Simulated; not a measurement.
{"formula": "Sr3N", "space_group": "P6_3/mcm", "property": "relaxed structure and formation energy", "method": {"name": "r²SCAN+rVV10", "program": "dft", "known_error": "On crystals of molecules or chains in our tests, it missed measured formation enthalpies by 0.07 eV per atom and volumes by 3% on average. Its competing phases and elements may have used any of our builds. Put on one zero, their energies agreed within 0.13 meV per atom in nine of ten, but about one magnetic run in fifty ended in another state."}, "notes": ["A learned potential took the relaxation's first steps, and DFT finished it. No distortion of lower symmetry was looked for, except any that an order of spins or orbitals brings, so the crystal may be unstable against one.", "The states at the Fermi level are averaged over about 0.1 eV.", "The formation energy is relative to fcc Sr (ferromagnetic in r²SCAN+rVV10, unlike the real metal; the moments lower that metal by about 8 meV per Sr atom) and N₂ molecules."], "structure": {"cell": {"a": 7.165, "c": 6.686}, "sites": [["Sr", "6g", 0.2732, 0, 0.25], ["N", "2b", 0, 0, 0]], "relaxed_in": "r²SCAN+rVV10", "before_relaxation": {"source": "a calculated one, made by putting other elements into a structure from the Materials Project or the Crystallography Open Database and relaxing it with the learned potential PET-OMat", "space_group": "P6_3/mcm", "cell": {"a": 7.185, "c": 6.738}, "sites": [["Sr", "6g", 0.2746, 0, 0.25], ["N", "2b", 0, 0, 0]]}}, "values": {"formation_energy_eV_per_atom": -0.528, "cohesive_energy_eV_per_atom": 3.19, "band_gap_eV": 0.0, "states_at_fermi_level_per_eV_per_atom": 0.46, "unenhanced_sommerfeld_coefficient_mJ_per_K2_per_mol_of_atoms": 1.08, "density_g_per_cm3": 3.09, "volume_Å3_per_atom": 37.15, "magnetic_order": "antiferromagnetic", "kind_of_order_is_decided_in_this_method": true, "net_moment_μB_per_formula_unit": 0.0, "dimensions_of_bonding": 1, "is_polar": false, "nearest_neighbours_Å": {"Sr–N": 2.57}, "neighbours": {"Sr": "2 N at 2.57 Å (81° apart)", "N": "6 Sr at 2.57 Å [NSr₆ octahedron, angles 82 to 98°]"}, "shortest_distances_of_other_pairs_Å": {"Sr–Sr": 3.39}, "energy_above_hull_meV_per_atom": null}, "notes_on_the_results": {"notes": ["The energy above the hull has no value, since the competing phases weren't searched for spins that no one atom holds, which could lower them too. Nor were the elements, so the formation energy may be too low. The crystal's state without spin lies at least 19 meV per atom above the hull, by our list of measured and predicted phases in the same method, and perhaps much more.", "The strongest bonds, judged by their lengths, form chains, and the shortest contact between those is Sr–Sr at 4.56 Å.", "The spin density's absolute value adds up to 0.84 μB per formula unit, and the moments within atomic spheres, without their signs, to 0.02. Before it's relaxed, this state lies 4.3 meV per atom below the one without spin, and 4.0 on a finer k-mesh. Another pattern of the spins is too close in energy to rank, so the pattern is in doubt, and with it the bands near the Fermi level. DFT often gives a metal weak moments that the real one lacks, so this one's may not be real.", "The lowest ferromagnetic state lies 4.2 meV per atom above this one, with the full k-points and before either is relaxed."]}, "run_times": {"relaxation_and_ground_state": ["r²SCAN+rVV10 single point, 3 runs (8 atoms): from 7 s (150 k-points, light settings) to 15 s (150 k-points, spin-polarised, light settings) on 4 vCPUs (AMD EPYC), summing to 34 s.", "r²SCAN+rVV10 relaxation, 2 runs (8 atoms): 7 s (392 k-points, 3 steps) and 14 s (150 k-points, spin-polarised, 6 steps) on 16 vCPUs (AMD EPYC).", "r²SCAN+rVV10 single point, 21 runs: from 5 s (8 atoms, 4×4×4 k-mesh, light settings) to 6.9 min (8 atoms, 384 k-points, spin-polarised) on 4 vCPUs (Intel Xeon), summing to 30 min.", "r²SCAN+rVV10 single point, 2 runs (spin-polarised): 2.6 min (16 atoms, 500 k-points) and 4.5 min (8 atoms, 10×10×10 k-mesh) on 16 vCPUs (Intel Xeon).", "r²SCAN+rVV10 relaxation (8 atoms, 384 k-points, spin-polarised, 5 steps): 76 s on 16 vCPUs (Intel Xeon).", "r²SCAN+rVV10 single point with band energies (8 atoms, 384 k-points, bands at 137 k-points, spin-polarised): 3.9 min on 4 vCPUs (Intel Xeon).", "Together these used 4.6 vCPU-hours."]}}